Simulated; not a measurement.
{"material": "amorphous La₁O₀.₉₁N₀.₃₉ on monolayer MoTe₂", "family": "amorphous insulators on monolayer channels", "design": {"channel": "MoTe2", "host": "La", "guest": null, "share": 0.3, "nitrogen": 0.3}, "what": "one periodic stack of amorphous La₁O₀.₉₁N₀.₃₉ and monolayer MoTe₂, with two interfaces", "formula": "La54Mo12H8N22O52Te24", "method": "A stack is periodic, with one perfect trigonal prismatic sheet of 12 formula units between the two faces of a film of the insulator. The film was melted and quenched alone by the learned potential PET-MAD, with every mass set to 25 u, and four hydrogens on each face, which extra anions balance (two H₂O in an oxide). Restraints kept it within 21 Å, the anions apart, and each hydrogen on an anion near its face. That potential, with D3's dispersion, laid the sheet on the film and set the stack's height. Then r²SCAN+rVV10 relaxed its atoms for up to about eight steps at Γ, and r²SCAN at one other k-point lined up the sheet and the film's middle by the potentials at their atoms. The insulator's edges are medians over 6 cells of the glass alone, which PET-MAD quenched and r²SCAN relaxed. They are from PBE0 with 1/ε∞ of exact exchange, in one snapshot of PET-MAD's zero-point and 300 K vibrations. The sheet is cut from the 2H crystal, as r²SCAN+rVV10 relaxes that. Its edges are the free sheet's in HSE06, each moved as spin–orbit coupling moves r²SCAN's. The code is our DFT code, but for the crystal, the spin–orbit shifts and the glass's ε∞, which are VASP's.", "check_against_measurements": {"summary": "This method failed its check, against 20 barriers for holes by photoemission on MoS₂ and WS₂ of one or more layers. A change of insulator was 1.31 eV off (root mean square), where 0.5 was allowed and predicting no change gives 1.28. The values were 1.0 eV off, and the worst, one each of TiO₂ and ZnO, 2.5 eV. Three changes of channel on silica were 0.95 eV off, against 0.57. Six conduction edges by internal photoemission were from 0.4 eV too low to 1.4 eV too high. These figures are from before hydrogen was tethered to the anions in the melt. The channel's gap, which the barrier for electrons subtracts, is unchecked, as are the density, the permittivity and the bonds.", "properties": {}}, "caveats": ["The barriers rest on the dipoles of the film's faces, which the potential and the assumed amount of hydrogen set, and the standard errors leave that out. The potential feels no long-range field, and nothing keeps a film unpolarised. So a stack's barriers are for the film's middle, between faces whose own can differ by 2 eV. An insulator that is grown on a sheet may meet it quite differently, and its screening of the sheet's gap isn't included.", "A stack has a gap if r²SCAN gives it over 0.3 eV at its one k-point. The others are averaged in, and the mean is unsound if they are the majority.", "By our own rule, a cell is partly crystallised if its cations' strongest Bragg peak is over half a perfect crystal's. Glassy ones have 0.15 to 0.4 of it, and some lie between.", "The hybrid's gaps of these glasses can miss those of real films by about 2 eV either way. Silica's is 9.9 eV against a measured 8.9 (Afanas'ev and Stesmans, 2000).", "The quick quench leaves defects in some films, such as molecules of water, or silicon with under four anions."], "this_stack": {"electron_barrier_ev": null, "hole_barrier_ev": null, "r2scan_gap_at_one_k_point_ev": 0.039}, "mean_of_all_stacks": {"electron_barrier_ev": null, "hole_barrier_ev": null, "percent_with_a_gap": 0.0}, "partly_crystallised": false, "strongest_bragg_peak_of_the_cations": 0.317, "closest_pair_across_without_hydrogen": {"atoms": "Te–O", "angstrom": 3.25}, "hydrogens_on_no_anion": 0, "oxygens_with_two_or_more_hydrogens": 0, "quench_ps": 15.6, "structure_from_learned_potential": {"lattice_angstrom": [[12.271, 0.0, 0.0], [-6.135, 10.627, 0.0], [0.0, 0.0, 27.148]], "sites_fractional": [["Mo", 0.1402, 0.6728, 0.0699], ["Te", 0.8107, 0.3347, 0.0043], ["Te", 0.8092, 0.3337, 0.1384], ["Mo", 0.3069, 0.0028, 0.0709], ["Te", 0.9738, 0.6691, 0.0037], ["Te", 0.9752, 0.6676, 0.1372], ["Mo", 0.1437, 0.1686, 0.0723], ["Te", 0.8091, 0.8342, 0.0057], ["Te", 0.8105, 0.8348, 0.1378], ["Mo", 0.3153, 0.4977, 0.0735], ["Te", 0.9765, 0.1659, 0.0046], ["Te", 0.9765, 0.1676, 0.139], ["Mo", 0.4776, 0.8328, 0.072], ["Te", 0.1433, 0.4967, 0.0096], ["Te", 0.1412, 0.5022, 0.1336], ["Mo", 0.4756, 0.3365, 0.072], ["Te", 0.1411, 0.0019, 0.0046], ["Te", 0.142, 0.9998, 0.1375], ["Mo", 0.6428, 0.6681, 0.072], ["Te", 0.3101, 0.3331, 0.0051], ["Te", 0.3102, 0.3312, 0.1402], ["Mo", 0.8111, 0.0021, 0.0719], ["Te", 0.4749, 0.6633, 0.0066], ["Te", 0.4774, 0.6676, 0.1394], ["Mo", 0.6472, 0.1686, 0.071], ["Te", 0.3131, 0.8397, 0.0066], ["Te", 0.3084, 0.8357, 0.1363], ["Mo", 0.8113, 0.5006, 0.0713], ["Te", 0.4784, 0.17, 0.0058], ["Te", 0.4779, 0.1676, 0.1357], ["Mo", 0.9764, 0.8342, 0.0713], ["Te", 0.6432, 0.5012, 0.0054], ["Te", 0.6445, 0.5024, 0.1374], ["Mo", 0.9693, 0.3274, 0.0717], ["Te", 0.6445, 0.9996, 0.0052], ["Te", 0.644, 0.001, 0.1376], ["La", 0.9036, 0.4921, 0.3379], ["O", 0.2886, 0.7764, 0.8418], ["O", 0.2604, 0.24, 0.6647], ["La", 0.5193, 0.8149, 0.4235], ["O", 0.2271, 0.0981, 0.2581], ["La", 0.7715, 0.6387, 0.4175], ["O", 0.9151, 0.809, 0.6945], ["O", 0.9792, 0.6329, 0.4133], ["La", 0.9157, 0.1651, 0.762], ["La", 0.6553, 0.2121, 0.7907], ["O", 0.3237, 0.5382, 0.6272], ["La", 0.514, 0.8644, 0.8133], ["O", 0.4438, 0.3544, 0.3102], ["O", 0.2551, 0.3647, 0.5335], ["O", 0.8958, 0.7854, 0.4821], ["La", 0.0927, 0.0199, 0.7032], ["O", 0.2518, 0.1541, 0.8494], ["La", 0.2053, 0.1621, 0.5026], ["O", 0.7492, 0.3075, 0.5538], ["La", 0.7819, 0.8348, 0.7548], ["O", 0.0154, 0.034, 0.552], ["La", 0.5974, 0.9733, 0.6856], ["La", 0.386, 0.0369, 0.5963], ["La", 0.47, 0.2565, 0.8718], ["O", 0.1361, 0.4287, 0.4522], ["O", 0.922, 0.1966, 0.4979], ["O", 0.9658, 0.5006, 0.8021], ["La", 0.2625, 0.8453, 0.6948], ["N", 0.5865, 0.9102, 0.3404], ["La", 0.0224, 0.8509, 0.5557], ["La", 0.2655, 0.6633, 0.9073], ["La", 0.6564, 0.1288, 0.375], ["La", 0.2949, 0.5361, 0.3221], ["N", 0.2304, 0.4475, 0.7458], ["O", 0.7029, 0.4927, 0.3533], ["O", 0.8981, 0.8051, 0.3618], ["O", 0.9833, 0.1338, 0.683], ["N", 0.5271, 0.3027, 0.7891], ["La", 0.392, 0.3924, 0.601], ["La", 0.167, 0.6296, 0.4332], ["O", 0.5335, 0.1684, 0.6577], ["O", 0.7121, 0.0028, 0.7743], ["La", 0.8671, 0.972, 0.4805], ["O", 0.1977, 0.5018, 0.8542], ["La", 0.9627, 0.6768, 0.853], ["O", 0.8063, 0.7979, 0.5804], ["O", 0.0188, 0.2328, 0.8418], ["O", 0.4692, 0.9616, 0.5295], ["O", 0.1741, 0.4387, 0.2465], ["N", 0.5969, 0.5139, 0.5746], ["N", 0.8108, 0.6609, 0.7934], ["N", 0.4524, 0.4362, 0.8651], ["O", 0.8459, 0.5294, 0.65], ["La", 0.387, 0.0236, 0.4676], ["La", 0.7161, 0.6301, 0.6453], ["La", 0.0665, 0.8567, 0.4156], ["La", 0.9947, 0.2521, 0.4116], ["O", 0.1436, 0.325, 0.3438], ["La", 0.04, 0.0432, 0.8612], ["O", 0.1616, 0.9443, 0.342], ["O", 0.1729, 0.9559, 0.4907], ["O", 0.9382, 0.4247, 0.2618], ["O", 0.4863, 0.6125, 0.2817], ["La", 0.3333, 0.8992, 0.3319], ["N", 0.1702, 0.8599, 0.6164], ["N", 0.8673, 0.2757, 0.3538], ["O", 0.0457, 0.5824, 0.9054], ["N", 0.5783, 0.4922, 0.458], ["N", 0.9796, 0.0672, 0.3084], ["La", 0.9778, 0.2602, 0.2816], ["La", 0.5664, 0.817, 0.2642], ["La", 0.2615, 0.9548, 0.8155], ["N", 0.54, 0.496, 0.697], ["N", 0.1603, 0.6137, 0.5367], ["N", 0.6717, 0.8318, 0.6744], ["La", 0.441, 0.2593, 0.7079], ["La", 0.5126, 0.3178, 0.3903], ["La", 0.4502, 0.6391, 0.7037], ["O", 0.701, 0.7902, 0.4307], ["N", 0.5891, 0.2031, 0.4499], ["La", 0.3672, 0.7288, 0.5657], ["N", 0.5044, 0.7598, 0.8931], ["O", 0.4215, 0.8751, 0.6331], ["La", 0.364, 0.4721, 0.4576], ["La", 0.5935, 0.5274, 0.7918], ["La", 0.245, 0.3583, 0.8222], ["O", 0.4807, 0.049, 0.8286], ["La", 0.8033, 0.9296, 0.3552], ["O", 0.1148, 0.6257, 0.6927], ["O", 0.7474, 0.7878, 0.2821], ["O", 0.2791, 0.037, 0.7324], ["O", 0.4698, 0.6803, 0.5037], ["N", 0.4732, 0.1269, 0.3358], ["O", 0.668, 0.3884, 0.2495], ["O", 0.0811, 0.8823, 0.8681], ["La", 0.1859, 0.6083, 0.7777], ["O", 0.3073, 0.2605, 0.4238], ["O", 0.775, 0.218, 0.717], ["O", 0.3635, 0.6116, 0.4019], ["O", 0.1357, 0.5879, 0.3381], ["N", 0.4037, 0.8009, 0.7377], ["N", 0.7278, 0.2989, 0.8692], ["La", 0.638, 0.5587, 0.2832], ["La", 0.7727, 0.2939, 0.6391], ["N", 0.3261, 0.8453, 0.4159], ["O", 0.7233, 0.028, 0.4386], ["La", 0.8446, 0.9848, 0.6215], ["N", 0.3377, 0.7614, 0.266], ["La", 0.4613, 0.2127, 0.2638], ["La", 0.7017, 0.1267, 0.5151], ["O", 0.002, 0.3924, 0.6194], ["O", 0.7292, 0.0793, 0.6064], ["La", 0.9857, 0.8692, 0.2816], ["O", 0.9798, 0.6799, 0.2785], ["O", 0.1097, 0.77, 0.7733], ["N", 0.39, 0.1996, 0.5436], ["O", 0.0158, 0.0551, 0.423], ["La", 0.0741, 0.3867, 0.5373], ["La", 0.9589, 0.3863, 0.8733], ["O", 0.5667, 0.7039, 0.7805], ["La", 0.0492, 0.6082, 0.613], ["La", 0.9264, 0.6282, 0.7312], ["La", 0.1482, 0.3608, 0.6709], ["La", 0.6538, 0.6759, 0.52], ["N", 0.9883, 0.0192, 0.7786], ["La", 0.1068, 0.614, 0.2456], ["La", 0.185, 0.1577, 0.3427], ["La", 0.601, 0.3546, 0.5188], ["H", 0.3502, 0.7767, 0.2285], ["H", 0.1985, 0.131, 0.2319], ["H", 0.229, 0.435, 0.2221], ["H", 0.7483, 0.3968, 0.2405], ["H", 0.5628, 0.8238, 0.9185], ["H", 0.457, 0.4893, 0.8949], ["H", 0.6985, 0.2337, 0.8973], ["H", 0.5394, 0.7009, 0.8878]]}, "structure_after_r2scan": {"lattice_angstrom": [[12.271, 0.0, 0.0], [-6.135, 10.627, 0.0], [0.0, 0.0, 27.148]], "sites_fractional": [["Mo", 0.0787, 0.6299, 0.0712], ["Te", 0.7504, 0.2999, 0.0036], ["Te", 0.7508, 0.2988, 0.1417], ["Mo", 0.234, 0.9775, 0.0729], ["Te", 0.9146, 0.6307, 0.0057], ["Te", 0.9159, 0.6301, 0.1386], ["Mo", 0.0761, 0.1243, 0.0736], ["Te", 0.7492, 0.7966, 0.0067], ["Te", 0.7479, 0.7961, 0.1384], ["Mo", 0.254, 0.4635, 0.0741], ["Te", 0.9137, 0.1294, 0.0061], ["Te", 0.9126, 0.131, 0.1396], ["Mo", 0.4233, 0.7881, 0.0724], ["Te", 0.0836, 0.4605, 0.0081], ["Te", 0.0797, 0.4617, 0.1356], ["Mo", 0.4189, 0.2994, 0.0728], ["Te", 0.0743, 0.9658, 0.0034], ["Te", 0.0737, 0.963, 0.1426], ["Mo", 0.58, 0.6285, 0.0726], ["Te", 0.2472, 0.2932, 0.0078], ["Te", 0.2487, 0.293, 0.139], ["Mo", 0.7498, 0.9641, 0.0726], ["Te", 0.4154, 0.6216, 0.0058], ["Te", 0.4176, 0.6273, 0.1417], ["Mo", 0.5957, 0.138, 0.0724], ["Te", 0.254, 0.8111, 0.0123], ["Te", 0.2526, 0.806, 0.1334], ["Mo", 0.7496, 0.4603, 0.0729], ["Te", 0.4193, 0.1323, 0.0076], ["Te", 0.4198, 0.1305, 0.1365], ["Mo", 0.9183, 0.8, 0.0727], ["Te", 0.5844, 0.463, 0.0062], ["Te", 0.5839, 0.4647, 0.1391], ["Mo", 0.9069, 0.2935, 0.0723], ["Te", 0.5834, 0.9641, 0.0067], ["Te", 0.5828, 0.9635, 0.1382], ["La", 0.9235, 0.5036, 0.3372], ["O", 0.3017, 0.7846, 0.8417], ["O", 0.2769, 0.2503, 0.6675], ["La", 0.5349, 0.8211, 0.4222], ["O", 0.2477, 0.1048, 0.2555], ["La", 0.7917, 0.6462, 0.4187], ["O", 0.9293, 0.8256, 0.6922], ["O", 0.9998, 0.6448, 0.4126], ["La", 0.9414, 0.1869, 0.7626], ["La", 0.6724, 0.2217, 0.7886], ["O", 0.3396, 0.5569, 0.6249], ["La", 0.5274, 0.8742, 0.8151], ["O", 0.455, 0.3586, 0.312], ["O", 0.2682, 0.373, 0.5325], ["O", 0.9183, 0.7943, 0.4836], ["La", 0.1112, 0.0346, 0.7032], ["O", 0.2646, 0.1616, 0.8495], ["La", 0.2224, 0.1686, 0.5052], ["O", 0.7691, 0.3198, 0.5516], ["La", 0.7978, 0.8528, 0.7532], ["O", 0.0358, 0.0363, 0.5543], ["La", 0.6223, 0.0019, 0.6842], ["La", 0.4104, 0.0503, 0.5949], ["La", 0.4858, 0.2677, 0.8689], ["O", 0.1482, 0.4361, 0.451], ["O", 0.9432, 0.1994, 0.4993], ["O", 0.9775, 0.5143, 0.8047], ["La", 0.2828, 0.856, 0.6943], ["N", 0.6036, 0.915, 0.3385], ["La", 0.0385, 0.8537, 0.5568], ["La", 0.2716, 0.6756, 0.9083], ["La", 0.6756, 0.1356, 0.3733], ["La", 0.3149, 0.5489, 0.3192], ["N", 0.1744, 0.4057, 0.7526], ["O", 0.7211, 0.5024, 0.3537], ["O", 0.9156, 0.8128, 0.3623], ["O", 0.9975, 0.1428, 0.6817], ["N", 0.5456, 0.3195, 0.7872], ["La", 0.4055, 0.4037, 0.6013], ["La", 0.1844, 0.639, 0.4329], ["O", 0.5512, 0.1705, 0.6587], ["O", 0.7186, 0.0162, 0.7735], ["La", 0.8838, 0.9772, 0.4828], ["O", 0.2093, 0.5119, 0.8576], ["La", 0.9692, 0.684, 0.853], ["O", 0.819, 0.8058, 0.5788], ["O", 0.0292, 0.2378, 0.8481], ["O", 0.4905, 0.9733, 0.5274], ["O", 0.1902, 0.45, 0.2432], ["N", 0.6111, 0.5231, 0.575], ["N", 0.8192, 0.6755, 0.7913], ["N", 0.4678, 0.4475, 0.8652], ["O", 0.8623, 0.5411, 0.6493], ["La", 0.404, 0.0304, 0.4653], ["La", 0.7341, 0.6419, 0.6431], ["La", 0.0864, 0.8721, 0.4166], ["La", 0.0127, 0.2544, 0.4109], ["O", 0.1674, 0.3384, 0.3432], ["La", 0.0492, 0.0485, 0.8615], ["O", 0.1824, 0.9575, 0.3424], ["O", 0.1937, 0.9622, 0.4955], ["O", 0.9494, 0.4329, 0.2595], ["O", 0.5075, 0.6217, 0.2775], ["La", 0.3515, 0.9083, 0.3299], ["N", 0.1874, 0.8761, 0.6228], ["N", 0.8878, 0.2842, 0.3536], ["O", 0.0531, 0.5944, 0.9078], ["N", 0.5934, 0.4989, 0.4574], ["N", 0.001, 0.0798, 0.3099], ["La", 0.9984, 0.2727, 0.2827], ["La", 0.5875, 0.8284, 0.2625], ["La", 0.273, 0.9628, 0.8154], ["N", 0.5482, 0.5152, 0.695], ["N", 0.1743, 0.625, 0.5359], ["N", 0.6882, 0.8485, 0.6739], ["La", 0.4551, 0.2654, 0.7074], ["La", 0.5327, 0.327, 0.3906], ["La", 0.4818, 0.6738, 0.6953], ["O", 0.7194, 0.7975, 0.4325], ["N", 0.6074, 0.207, 0.4501], ["La", 0.3819, 0.736, 0.5645], ["N", 0.5181, 0.7685, 0.898], ["O", 0.4393, 0.8802, 0.6333], ["La", 0.3762, 0.4762, 0.4559], ["La", 0.6015, 0.5428, 0.7905], ["La", 0.2497, 0.3606, 0.8263], ["O", 0.4954, 0.0562, 0.8251], ["La", 0.8231, 0.9395, 0.3564], ["O", 0.1342, 0.6352, 0.6934], ["O", 0.7694, 0.8, 0.2812], ["O", 0.2988, 0.0491, 0.7317], ["O", 0.4806, 0.6849, 0.5013], ["N", 0.4953, 0.1374, 0.3322], ["O", 0.6919, 0.4085, 0.2467], ["O", 0.0939, 0.8887, 0.869], ["La", 0.19, 0.6072, 0.7777], ["O", 0.3253, 0.261, 0.4248], ["O", 0.7943, 0.2339, 0.7157], ["O", 0.3798, 0.6192, 0.3999], ["O", 0.1514, 0.5967, 0.3334], ["N", 0.4123, 0.8121, 0.7378], ["N", 0.7422, 0.3013, 0.8687], ["La", 0.6636, 0.5758, 0.2837], ["La", 0.7927, 0.3095, 0.6371], ["N", 0.3462, 0.8557, 0.4136], ["O", 0.7494, 0.0409, 0.435], ["La", 0.8631, 0.996, 0.6205], ["N", 0.3562, 0.7701, 0.2631], ["La", 0.4838, 0.2286, 0.2628], ["La", 0.7208, 0.139, 0.5126], ["O", 0.0166, 0.4025, 0.6188], ["O", 0.7469, 0.0929, 0.6066], ["La", 0.0075, 0.8825, 0.2823], ["O", 0.9964, 0.69, 0.277], ["O", 0.1233, 0.7808, 0.7725], ["N", 0.4097, 0.217, 0.5486], ["O", 0.0337, 0.0566, 0.4262], ["La", 0.0886, 0.3954, 0.5359], ["La", 0.9716, 0.3955, 0.8747], ["O", 0.5711, 0.7178, 0.777], ["La", 0.0674, 0.6141, 0.614], ["La", 0.9421, 0.6479, 0.7301], ["La", 0.1611, 0.369, 0.6711], ["La", 0.6645, 0.6822, 0.5189], ["N", 0.0034, 0.0326, 0.7791], ["La", 0.1218, 0.6226, 0.2433], ["La", 0.2139, 0.1741, 0.3409], ["La", 0.617, 0.3655, 0.5196], ["H", 0.3701, 0.7883, 0.2257], ["H", 0.2179, 0.1385, 0.23], ["H", 0.2512, 0.4493, 0.221], ["H", 0.7738, 0.4132, 0.2441], ["H", 0.5893, 0.8287, 0.9204], ["H", 0.4779, 0.5025, 0.8953], ["H", 0.7077, 0.2304, 0.8947], ["H", 0.5354, 0.6964, 0.8918]]}, "definitions": "The barrier for holes is the channel's valence edge less the insulator's, and that for electrons is the insulator's conduction edge less the channel's. By our own rule, the glass's valence edge passes over one filled level for every 20 anions, which in oxides usually puts it 0.2 to 0.7 eV under the highest, and with nitrogen can put it further. Its conduction edge passes over up to as many empty levels that are spread over fewer than ten atoms.", "notes_on_the_results": {"why_null": "Most of this design's stacks have no gap, so charge can cross their interfaces and pin the line-up. The mean barriers are left null, as are those of each stack with no gap."}, "run_times": ["r²SCAN and HSE06 on the channel in our DFT code, 2 runs (3 to 12 atoms): 17 to 235 s each on 16 vCPUs (AMD EPYC, Intel Xeon).", "melt, quench and vibrations of the glass with PET-MAD, 6 runs (92 atoms): 809 to 1,671 s each on 4 vCPUs (AMD EPYC, Intel Xeon).", "r²SCAN relaxation of the glass in our DFT code, 6 runs (92 atoms): 412 to 1,314 s each on 16 vCPUs (AMD EPYC).", "levels of the glass in our DFT code, once with HSE06 and twice with dielectric-dependent PBE0, 6 runs (92 atoms): 327 to 481 s each on 16 vCPUs (AMD EPYC).", "melt and quench of the film with PET-MAD, 16 runs (136 atoms): 1,942 to 4,006 s each on 4 vCPUs (AMD EPYC).", "relaxation of the sheet on the film with PET-MAD and D3, 16 runs (172 atoms): 446 to 1,077 s each on 4 vCPUs (AMD EPYC).", "r²SCAN+rVV10 relaxation of the stack in our DFT code, 16 runs (172 atoms): 159 to 588 s each on 16 vCPUs (AMD EPYC, Intel Xeon)."]}